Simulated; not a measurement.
{"formula": "Rb3Ag2CeCl9", "space_group": "P-3m1", "property": "orbital make-up of the electronic states", "method": {"name": "r²SCAN+rVV10, with Löwdin's projections of the states", "program": "our DFT code", "known_error": "In our tests on 61 crystals, our DFT code and VASP agreed within 0.05 eV on a centre and 1 point on a share nine times in ten, but another choice of orbitals often changes a share by 10 to 60% of itself, and typically moves a centre by 0.1 eV, or by 0.3 for an early metal's d and 0.7 for a metal's p."}, "notes": ["Our DFT code projects the states on free atoms' orbitals, made orthogonal by Löwdin's method, and our own script averages over energy, so counts and shares are approximate.", "A shell's centre is the mean energy of the middle 80% of its filled states, over all its element's atoms, and its marks are the means around their 10% and 90% points. Its count includes its share of the bonds, so a formally empty shell has one too.", "Energies are from the valence-band top, and states are counted down to −12 eV, or −17 for Rb 4p, Ce 5d and Cl 3p. A shell may have gaps between its marks, so its centre is a mean and needn't be a level. Weight in a distant band can pull a mark far out, and the centre too.", "The shares of the highest filled and the lowest empty state are means over any states that are degenerate with them. Those within 0.3 eV can differ, since a flatter band nearby can outweigh that state.", "The rest of the states lies in shells that aren't named, such as most elements' outer s, or in no orbital, as between the atoms. Most metals' empty p shells aren't projected on, so their neighbours' counts and shares take in part of that weight.", "The d shell of Ce is wide enough to take in part of the neighbours' states, so its weight in the filled states can be too high.", "These states are calculated without spin–orbit coupling, which would split Ce 4f and Rb 4p.", "The remaining notes are on the crystal's structure and ground state.", "r²SCAN+rVV10 puts Cu's and Ag's filled d levels too high, so such a compound's gap is typically 1 to 2 eV too narrow, and can close."], "values": {"filled_shells": {"Rb 4p": {"electrons_per_atom": 6.0, "centre_eV": -10.46, "lower_mark_eV": -10.5, "upper_mark_eV": -10.4}, "Ag 4d": {"electrons_per_atom": 9.8, "centre_eV": -2.45, "lower_mark_eV": -4.2, "upper_mark_eV": -1.0}, "Ce 5d": {"electrons_per_atom": 2.0, "centre_eV": null, "lower_mark_eV": null, "upper_mark_eV": -2.7}, "Ce 4f": {"electrons_per_atom": 1.0, "centre_eV": -1.89, "lower_mark_eV": -3.7, "upper_mark_eV": -0.1}, "Cl 3p": {"electrons_per_atom": 5.5, "centre_eV": -3.08, "lower_mark_eV": -4.5, "upper_mark_eV": -1.5}}, "shares_within_0.3_eV_of_the_valence_band_top_percent": {"Cl 3p": 45, "Ag 4d": 40, "Ce 4f": 11, "Ce 5d": 1, "the rest": 3}, "shares_within_0.3_eV_of_the_conduction_band_bottom_percent": {"Ce 4f": 97, "Cl 3p": 2}, "shares_of_the_highest_filled_state_percent": {"Cl 3p": 44, "Ag 4d": 36, "Ce 4f": 18, "the rest": 2}, "shares_of_the_lowest_empty_state_percent": {"Ce 4f": 100}}, "structure": {"cell": {"a": 7.408, "c": 9.318}, "sites": [["Rb", "1a", 0, 0, 0], ["Rb", "2d", "1/3", "2/3", 0.2732], ["Ag", "2d", "1/3", "2/3", 0.8436], ["Ce", "1b", 0, 0, 0.5], ["Cl", "3e", 0.5, 0, 0], ["Cl", "6i", 0.1665, 0.8335, 0.6653]], "relaxed_in": "r²SCAN+rVV10", "starting_structure": "a calculated one from the Alexandria database"}, "ground_state": {"method": "r²SCAN+rVV10", "program": "our DFT code", "energy_above_hull_meV_per_atom": 38, "magnetic_order": "none"}, "notes_on_the_results": {"notes": ["Part of Ce 5d lies far down, among the s bands, which pull its lower mark down to −15.7 eV, and can pull its centre too, which comes out at −5.75 eV, so neither is given as a value.", "The highest energy at which Rb 4p holds most of the states is −10.36 eV, and the next band begins 5.20 eV above that."]}, "run_times": {"this_property": ["Our DFT code, r²SCAN+rVV10 single point with density of states (15 atoms, 100 k-points, 486-point k-mesh for the density of states): 61 s on 16 vCPUs (Intel Xeon)."]}}